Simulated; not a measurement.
{"formula": "Cs2Pa2S5", "space_group": "Cmce", "property": "refractive index and optical absorption", "method": {"name": "r²SCAN+rVV10 by independent particles, moved to HSE06's gap, without excitons, local fields, phonons or spin–orbit coupling", "program": "dft", "known_error": "We have no test on magnets, and in our tests on 54 other crystals with direct gaps over 1.2 eV, it missed the refractive index measured below the gap by 3% on average."}, "notes": ["Spin–orbit coupling, which is left out, splits a partly filled f shell, and may change the gap and this spectrum markedly.", "The onsets share the error of HSE06's gap. We have no test on such magnets, and in our tests on four magnetic dioxides of actinides HSE06 missed the measured gap by 0.3 eV on average.", "Coordinates of k are in the reciprocal axes of the conventional cell.", "The remaining notes are on the crystal's structure and ground state.", "Few compounds of Pa have been made, so a missing competing phase is likelier than usual.", "A partly filled 5f shell has several states in r²SCAN, and a calculation can end in one that is up to 0.1 eV per atom above the lowest, with another gap and another ranking of the magnetic orders.", "r²SCAN puts the filled 5f levels of protactinium too high and the empty ones too low, so the real gap may be much wider than r²SCAN's.", "The ground state's two gaps alone don't show whether spin–orbit coupling has inverted the bands.", "r²SCAN+rVV10 can choose the wrong magnetic order, or give one to a crystal that really has none."], "caution": "Some of these results are doubtful; see the notes after them.", "values": {"refractive_index_at_long_wavelengths": 3.32, "electronic_permittivity": 11.0, "refractive_index_at_589_nm": 2.31, "refractive_index_at_589_nm_by_polarisation": {"along a": 2.43, "along b": 2.25, "along c": 2.25}, "birefringence_at_long_wavelengths": 1.314, "birefringence_at_589_nm": 0.184, "abbe_number": null, "onset_of_direct_absorption_at_1_per_μm_eV": 0.73, "onset_above_band_gap_eV": 0.0, "onset_of_direct_absorption_at_10_per_μm_eV": 0.75, "direct_absorption_at_589_nm_per_μm": 3.7, "efficiency_of_an_ideal_solar_cell_0.5_μm_thick_by_direct_absorption_percent": 24.3}, "structure": {"cell": {"a": 16.766, "b": 7.654, "c": 7.659}, "sites": [["Cs", "8d", 0.2099, 0, 0], ["Pa", "8f", 0, 0.1602, 0.3397], ["S", "4a", 0, 0, 0], ["S", "16g", 0.1029, 0.1453, 0.6451]], "relaxed_in": "r²SCAN+rVV10", "starting_structure": "a calculated one from the Open Quantum Materials Database"}, "ground_state": {"method": "r²SCAN+rVV10", "program": "dft", "energy_above_hull_meV_per_atom": 0, "magnetic_order": "ferromagnetic", "kind_of_order_is_decided_in_this_method": false}, "notes_on_the_results": {"notes": ["Every transition is moved up by 0.47 eV, which makes the least direct gap 0.73 eV, as in HSE06. That is also its band gap.", "The transition across r²SCAN+rVV10's least direct gap, at the zone-boundary point k = (1, 0, 0), is weak: its Kane energy 2|p|²/m is 0.06 eV, as a mean over polarisations (0.00 along a, 0.10 along b and 0.08 along c). That is summed over the 2 transitions within about 0.03 eV of the lowest. The first transition at that point whose mean Kane energy is 1 eV or more lies 2.12 eV higher. But absorption is strong just above that gap, so the transition across the least direct gap doesn't describe the edge.", "The polarisations' onsets lie close together: their spread, from where one reaches 1 per μm to where all do, is 0.03 eV.", "Up to 8 eV, the mean ε₂, smoothed by 0.1 eV, has peaks of 15 at 0.8 eV and 5.4 at 1.3 eV.", "Light of 589 nm lies above the direct gap, so the index there is the real part of a complex one, which we haven't tested and which can change fast with the wavelength. The mean index rises by 0.4295 from 656 to 486 nm, for an Abbe number of 3.1, which doesn't count, since the crystal absorbs at or near those wavelengths.", "Sunlight (AM1.5G) offers 58.9 mA/cm² above the band gap of 0.73 eV, of which a film 500 nm thick on a mirror, with no reflection at its front, absorbs 58.3. With only the radiative loss of a perfect absorber with that gap, a film's efficiency would be 24.3%. That is as uncertain as the absorption near the edge.", "The shift exceeds the gap that it corrects, so the strength of the absorption near the edge is uncertain. Where that absorption is strong, the index is uncertain too, even at long wavelengths. In a magnet one shift for all transitions is crude, and those within an ion's own shell, which colour many such crystals, are missing. With Pa, spin–orbit coupling could lower the edge by anything from almost nothing to about 1.2 eV, and no value from this spectrum is corrected for that. If p, d or f levels of Pa form a band edge, spin–orbit coupling mixes them, which can brighten a weak or forbidden transition, though not one that parity forbids. r²SCAN+rVV10 misplaces the f levels of Pa, so the transitions from or to them are unreliable.", "The remaining notes are on the crystal's structure and ground state.", "The ground state's moments on protactinium are the spins alone, without the orbital moments that spin–orbit coupling brings. The real moments on protactinium, and their order, may be quite different, or they may vanish.", "The magnetic order is undecided, since the lowest states are too close to rank with confidence."]}, "run_times": {"this_property": ["HSE06 single point with band energies, 2 runs (18 atoms, 3×3×3 k-mesh, spin-polarised): 24 min (bands at 7 k-points) and 30 min (bands at 5 k-points) on 16 vCPUs (Intel Xeon).", "HSE06 single point with band energies (18 atoms, 3×3×3 k-mesh, bands at 7 k-points, spin-polarised): 7.8 min on 32 vCPUs (Intel Xeon).", "PBEsol+U single point, 3 runs (18 atoms, 6 k-points, spin-polarised): 17 s to 2.6 min each on 4 vCPUs (Intel Xeon), summing to 4.0 min.", "PBEsol+U search for the lowest filling of the orbitals (18 atoms, 6 k-points, spin-polarised, light settings): 3.4 min on 4 vCPUs (Intel Xeon).", "r²SCAN+rVV10 single point with independent-particle optics, 2 runs (18 atoms, 144 k-points, spin-polarised): 1.9 min (1 k-point for the optics, 72 empty bands) and 23 min (136 empty bands, k·p interpolation between the k-points) on 16 vCPUs (Intel Xeon).", "Together these used 26 vCPU-hours."]}}